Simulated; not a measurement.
{"formula": "BaZrF6", "space_group": "P2_1/c", "property": "infrared spectrum", "method": {"name": "r²SCAN, from the harmonic vibrations at Γ and the Born charges", "program": "dft", "known_error": "In our tests of r²SCAN on 200 measured infrared and Raman lines of 41 crystals, half of the frequencies were within 1.6% and nine in ten within 7%, soft ones worst, but no intensity was compared with a measurement."}, "notes": ["By symmetry, the optical modes are 24Ag + 24Bg, seen in Raman spectra alone; and 23Au + 22Bu, seen in infrared spectra alone.", "Only a few kinds of bond are examined in naming a mode's motion, so it may also stretch others.", "The lines are at their harmonic, transverse frequencies. Stability away from Γ wasn't calculated. Intensities are areas, averaged over directions and for a mole of the formula as it's written. A relative one has the largest as 100, and is null where symmetry forbids the line. Brackets give the direction of the field that is absorbed. Only the main shares of the kinetic energy are given.", "The remaining notes are on the crystal's structure and ground state.", "The gap of a halide in r²SCAN is typically 25 to 35% too narrow, by our tests."], "caution": "Some of these results are doubtful; see the notes after them.", "structure": {"cell": {"a": 6.527, "b": 9.502, "c": 9.199, "beta": 127.25}, "sites": [["Ba", "4e", 0.0892, 0.181, 0.3618], ["Zr", "4e", 0.3802, 0.5362, 0.6355], ["F", "4e", 0.0485, 0.0316, 0.8855], ["F", "4e", 0.1803, 0.719, 0.5302], ["F", "4e", 0.228, 0.04, 0.6777], ["F", "4e", 0.3371, 0.1551, 0.2106], ["F", "4e", 0.426, 0.6041, 0.8595], ["F", "4e", 0.483, 0.6234, 0.4707]], "relaxed_in": "r²SCAN", "starting_structure": "a measured one from the Crystallography Open Database"}, "values": {"infrared_active_lines": 45, "strongest_line_cm-1": 477, "its_intensity_km_per_mol": 447, "total_intensity_km_per_mol": 2371, "highest_polar_longitudinal_frequency_cm-1": 586, "lines": [{"frequency_cm-1": 33, "symmetry": "Au (∥ b)", "relative_intensity": 1, "raman_active": false, "kinetic_energy": "Ba 46%, F 30%, Zr 24%"}, {"frequency_cm-1": 62, "symmetry": "Ag", "relative_intensity": null, "raman_active": true, "kinetic_energy": "Ba 90%"}, {"frequency_cm-1": 69, "symmetry": "Bg", "relative_intensity": null, "raman_active": true, "kinetic_energy": "Ba 88%"}, {"frequency_cm-1": 72, "symmetry": "Au (∥ b)", "relative_intensity": 0, "raman_active": false, "kinetic_energy": "Ba 57%, F 34%"}, {"frequency_cm-1": 74, "symmetry": "Bu (⊥ b)", "relative_intensity": 2, "raman_active": false, "kinetic_energy": "Ba 80%"}, {"frequency_cm-1": 75, "symmetry": "Ag", "relative_intensity": null, "raman_active": true, "kinetic_energy": "Ba 80%, F 20%"}, {"frequency_cm-1": 84, "symmetry": "Au (∥ b)", "relative_intensity": 4, "raman_active": false, "kinetic_energy": "F 49%, Zr 36%, Ba 15%", "motion": "shifts Zr₂F₁₂ groups"}, {"frequency_cm-1": 86, "symmetry": "Ag", "relative_intensity": null, "raman_active": true, "kinetic_energy": "Ba 87%"}, {"frequency_cm-1": 89, "symmetry": "Ag", "relative_intensity": null, "raman_active": true, "kinetic_energy": "F 70%, Zr 26%", "motion": "turns Zr₂F₁₂ groups"}, {"frequency_cm-1": 92, "symmetry": "Bg", "relative_intensity": null, "raman_active": true, "kinetic_energy": "Ba 87%"}, {"frequency_cm-1": 96, "symmetry": "Au (∥ b)", "relative_intensity": 9, "raman_active": false, "kinetic_energy": "Ba 44%, F 35%, Zr 21%"}, {"frequency_cm-1": 97, "symmetry": "Bu (⊥ b)", "relative_intensity": 10, "raman_active": false, "kinetic_energy": "F 57%, Zr 26%, Ba 17%"}, {"frequency_cm-1": 97, "symmetry": "Bg", "relative_intensity": null, "raman_active": true, "kinetic_energy": "F 56%, Zr 34%", "motion": "turns Zr₂F₁₂ groups"}, {"frequency_cm-1": 104, "symmetry": "Bg", "relative_intensity": null, "raman_active": true, "kinetic_energy": "F 54%, Ba 32%"}, {"frequency_cm-1": 106, "symmetry": "Bu (⊥ b)", "relative_intensity": 25, "raman_active": false, "kinetic_energy": "F 55%, Ba 39%"}, {"frequency_cm-1": 107, "symmetry": "Au (∥ b)", "relative_intensity": 0, "raman_active": false, "kinetic_energy": "Ba 44%, F 39%, Zr 16%"}, {"frequency_cm-1": 108, "symmetry": "Ag", "relative_intensity": null, "raman_active": true, "kinetic_energy": "F 73%, Ba 20%", "motion": "bends Zr₂F₁₂ groups"}, {"frequency_cm-1": 110, "symmetry": "Bu (⊥ b)", "relative_intensity": 0, "raman_active": false, "kinetic_energy": "F 42%, Zr 33%, Ba 25%"}, {"frequency_cm-1": 124, "symmetry": "Bu (⊥ b)", "relative_intensity": 2, "raman_active": false, "kinetic_energy": "F 44%, Zr 28%, Ba 28%"}, {"frequency_cm-1": 127, "symmetry": "Bg", "relative_intensity": null, "raman_active": true, "kinetic_energy": "Ba 52%, F 47%"}, {"frequency_cm-1": 130, "symmetry": "Bu (⊥ b)", "relative_intensity": 48, "raman_active": false, "kinetic_energy": "F 71%, Ba 21%", "motion": "bends Zr₂F₁₂ groups"}, {"frequency_cm-1": 131, "symmetry": "Au (∥ b)", "relative_intensity": 0, "raman_active": false, "kinetic_energy": "F 79%, Zr 17%", "motion": "bends Zr₂F₁₂ groups"}, {"frequency_cm-1": 142, "symmetry": "Au (∥ b)", "relative_intensity": 6, "raman_active": false, "kinetic_energy": "F 66%, Ba 33%", "motion": "bends Zr₂F₁₂ groups"}, {"frequency_cm-1": 151, "symmetry": "Ag", "relative_intensity": null, "raman_active": true, "kinetic_energy": "F 67%, Zr 30%"}, {"frequency_cm-1": 151, "symmetry": "Bg", "relative_intensity": null, "raman_active": true, "kinetic_energy": "F 65%, Zr 28%", "motion": "bends Zr₂F₁₂ groups"}, {"frequency_cm-1": 153, "symmetry": "Bu (⊥ b)", "relative_intensity": 2, "raman_active": false, "kinetic_energy": "F 97%", "motion": "bends Zr₂F₁₂ groups"}, {"frequency_cm-1": 159, "symmetry": "Au (∥ b)", "relative_intensity": 1, "raman_active": false, "kinetic_energy": "F 89%", "motion": "bends Zr₂F₁₂ groups"}, {"frequency_cm-1": 159, "symmetry": "Bg", "relative_intensity": null, "raman_active": true, "kinetic_energy": "F 65%, Zr 31%"}, {"frequency_cm-1": 161, "symmetry": "Ag", "relative_intensity": null, "raman_active": true, "kinetic_energy": "F 72%, Zr 24%", "motion": "bends Zr₂F₁₂ groups"}, {"frequency_cm-1": 167, "symmetry": "Ag", "relative_intensity": null, "raman_active": true, "kinetic_energy": "F 52%, Zr 46%"}, {"frequency_cm-1": 174, "symmetry": "Bg", "relative_intensity": null, "raman_active": true, "kinetic_energy": "F 73%, Zr 27%", "motion": "bends Zr₂F₁₂ groups"}, {"frequency_cm-1": 175, "symmetry": "Bu (⊥ b)", "relative_intensity": 5, "raman_active": false, "kinetic_energy": "F 95%", "motion": "bends Zr₂F₁₂ groups"}, {"frequency_cm-1": 178, "symmetry": "Au (∥ b)", "relative_intensity": 0, "raman_active": false, "kinetic_energy": "F 94%", "motion": "bends Zr₂F₁₂ groups"}, {"frequency_cm-1": 182, "symmetry": "Bg", "relative_intensity": null, "raman_active": true, "kinetic_energy": "F 80%, Zr 16%", "motion": "bends Zr₂F₁₂ groups"}, {"frequency_cm-1": 187, "symmetry": "Ag", "relative_intensity": null, "raman_active": true, "kinetic_energy": "F 84%"}, {"frequency_cm-1": 191, "symmetry": "Ag", "relative_intensity": null, "raman_active": true, "kinetic_energy": "F 79%, Zr 16%", "motion": "bends Zr₂F₁₂ groups"}, {"frequency_cm-1": 198, "symmetry": "Bu (⊥ b)", "relative_intensity": 0, "raman_active": false, "kinetic_energy": "F 91%", "motion": "bends Zr₂F₁₂ groups"}, {"frequency_cm-1": 214, "symmetry": "Bg", "relative_intensity": null, "raman_active": true, "kinetic_energy": "F 96%"}, {"frequency_cm-1": 216, "symmetry": "Au (∥ b)", "relative_intensity": 0, "raman_active": false, "kinetic_energy": "F 93%", "motion": "bends Zr₂F₁₂ groups"}, {"frequency_cm-1": 219, "symmetry": "Ag", "relative_intensity": null, "raman_active": true, "kinetic_energy": "F 98%", "motion": "bends Zr₂F₁₂ groups"}, {"frequency_cm-1": 222, "symmetry": "Bg", "relative_intensity": null, "raman_active": true, "kinetic_energy": "F 92%", "motion": "bends Zr₂F₁₂ groups"}, {"frequency_cm-1": 222, "symmetry": "Au (∥ b)", "relative_intensity": 7, "raman_active": false, "kinetic_energy": "F 93%", "motion": "bends Zr₂F₁₂ groups"}, {"frequency_cm-1": 230, "symmetry": "Bu (⊥ b)", "relative_intensity": 4, "raman_active": false, "kinetic_energy": "F 96%", "motion": "bends Zr₂F₁₂ groups"}, {"frequency_cm-1": 237, "symmetry": "Bg", "relative_intensity": null, "raman_active": true, "kinetic_energy": "F 94%", "motion": "bends Zr₂F₁₂ groups"}, {"frequency_cm-1": 239, "symmetry": "Ag", "relative_intensity": null, "raman_active": true, "kinetic_energy": "F 87%", "motion": "bends Zr₂F₁₂ groups"}, {"frequency_cm-1": 248, "symmetry": "Bg", "relative_intensity": null, "raman_active": true, "kinetic_energy": "F 85%", "motion": "bends Zr₂F₁₂ groups"}, {"frequency_cm-1": 249, "symmetry": "Ag", "relative_intensity": null, "raman_active": true, "kinetic_energy": "F 91%", "motion": "bends Zr₂F₁₂ groups"}, {"frequency_cm-1": 259, "symmetry": "Bu (⊥ b)", "relative_intensity": 12, "raman_active": false, "kinetic_energy": "F 93%", "motion": "bends Zr₂F₁₂ groups"}, {"frequency_cm-1": 259, "symmetry": "Au (∥ b)", "relative_intensity": 7, "raman_active": false, "kinetic_energy": "F 84%, Zr 16%", "motion": "bends Zr₂F₁₂ groups"}, {"frequency_cm-1": 260, "symmetry": "Bg", "relative_intensity": null, "raman_active": true, "kinetic_energy": "F 82%", "motion": "bends Zr₂F₁₂ groups"}, {"frequency_cm-1": 262, "symmetry": "Au (∥ b)", "relative_intensity": 6, "raman_active": false, "kinetic_energy": "F 90%", "motion": "bends Zr₂F₁₂ groups"}, {"frequency_cm-1": 265, "symmetry": "Bu (⊥ b)", "relative_intensity": 29, "raman_active": false, "kinetic_energy": "F 90%", "motion": "bends Zr₂F₁₂ groups"}, {"frequency_cm-1": 271, "symmetry": "Ag", "relative_intensity": null, "raman_active": true, "kinetic_energy": "F 88%", "motion": "bends Zr₂F₁₂ groups"}, {"frequency_cm-1": 285, "symmetry": "Bu (⊥ b)", "relative_intensity": 19, "raman_active": false, "kinetic_energy": "F 85%", "motion": "bends Zr₂F₁₂ groups"}, {"frequency_cm-1": 287, "symmetry": "Ag", "relative_intensity": null, "raman_active": true, "kinetic_energy": "F 98%", "motion": "bends Zr₂F₁₂ groups"}, {"frequency_cm-1": 298, "symmetry": "Au (∥ b)", "relative_intensity": 6, "raman_active": false, "kinetic_energy": "F 78%, Zr 22%", "motion": "bends Zr₂F₁₂ groups"}, {"frequency_cm-1": 301, "symmetry": "Bg", "relative_intensity": null, "raman_active": true, "kinetic_energy": "F 95%", "motion": "bends Zr₂F₁₂ groups"}, {"frequency_cm-1": 304, "symmetry": "Ag", "relative_intensity": null, "raman_active": true, "kinetic_energy": "F 90%", "motion": "bends Zr₂F₁₂ groups"}, {"frequency_cm-1": 313, "symmetry": "Bg", "relative_intensity": null, "raman_active": true, "kinetic_energy": "F 96%", "motion": "bends Zr₂F₁₂ groups"}, {"frequency_cm-1": 316, "symmetry": "Bu (⊥ b)", "relative_intensity": 11, "raman_active": false, "kinetic_energy": "F 93%", "motion": "bends Zr₂F₁₂ groups"}, {"frequency_cm-1": 317, "symmetry": "Au (∥ b)", "relative_intensity": 2, "raman_active": false, "kinetic_energy": "F 100%", "motion": "bends Zr₂F₁₂ groups"}, {"frequency_cm-1": 328, "symmetry": "Au (∥ b)", "relative_intensity": 7, "raman_active": false, "kinetic_energy": "F 91%", "motion": "bends Zr₂F₁₂ groups"}, {"frequency_cm-1": 334, "symmetry": "Bu (⊥ b)", "relative_intensity": 0, "raman_active": false, "kinetic_energy": "F 97%", "motion": "bends Zr₂F₁₂ groups"}, {"frequency_cm-1": 334, "symmetry": "Bg", "relative_intensity": null, "raman_active": true, "kinetic_energy": "F 92%", "motion": "bends Zr₂F₁₂ groups"}, {"frequency_cm-1": 336, "symmetry": "Ag", "relative_intensity": null, "raman_active": true, "kinetic_energy": "F 94%", "motion": "bends Zr₂F₁₂ groups"}, {"frequency_cm-1": 338, "symmetry": "Bu (⊥ b)", "relative_intensity": 0, "raman_active": false, "kinetic_energy": "F 100%", "motion": "bends Zr₂F₁₂ groups"}, {"frequency_cm-1": 343, "symmetry": "Au (∥ b)", "relative_intensity": 4, "raman_active": false, "kinetic_energy": "F 97%", "motion": "bends Zr₂F₁₂ groups"}, {"frequency_cm-1": 372, "symmetry": "Au (∥ b)", "relative_intensity": 0, "raman_active": false, "kinetic_energy": "F 99%", "motion": "stretches Zr–F"}, {"frequency_cm-1": 378, "symmetry": "Bu (⊥ b)", "relative_intensity": 16, "raman_active": false, "kinetic_energy": "F 97%", "motion": "stretches Zr–F"}, {"frequency_cm-1": 381, "symmetry": "Ag", "relative_intensity": null, "raman_active": true, "kinetic_energy": "F 97%", "motion": "stretches Zr–F antisymmetrically"}, {"frequency_cm-1": 388, "symmetry": "Bg", "relative_intensity": null, "raman_active": true, "kinetic_energy": "F 98%"}, {"frequency_cm-1": 412, "symmetry": "Bu (⊥ b)", "relative_intensity": 3, "raman_active": false, "kinetic_energy": "F 98%", "motion": "stretches Zr–F antisymmetrically"}, {"frequency_cm-1": 420, "symmetry": "Bg", "relative_intensity": null, "raman_active": true, "kinetic_energy": "F 94%", "motion": "stretches Zr–F antisymmetrically"}, {"frequency_cm-1": 421, "symmetry": "Ag", "relative_intensity": null, "raman_active": true, "kinetic_energy": "F 97%", "motion": "stretches Zr–F antisymmetrically"}, {"frequency_cm-1": 426, "symmetry": "Au (∥ b)", "relative_intensity": 1, "raman_active": false, "kinetic_energy": "F 97%", "motion": "stretches Zr–F antisymmetrically"}, {"frequency_cm-1": 433, "symmetry": "Bg", "relative_intensity": null, "raman_active": true, "kinetic_energy": "F 99%", "motion": "stretches Zr–F"}, {"frequency_cm-1": 437, "symmetry": "Bu (⊥ b)", "relative_intensity": 74, "raman_active": false, "kinetic_energy": "F 81%, Zr 19%", "motion": "stretches Zr–F antisymmetrically"}, {"frequency_cm-1": 437, "symmetry": "Ag", "relative_intensity": null, "raman_active": true, "kinetic_energy": "F 94%", "motion": "stretches Zr–F"}, {"frequency_cm-1": 441, "symmetry": "Au (∥ b)", "relative_intensity": 2, "raman_active": false, "kinetic_energy": "F 83%, Zr 17%", "motion": "stretches Zr–F antisymmetrically"}, {"frequency_cm-1": 453, "symmetry": "Ag", "relative_intensity": null, "raman_active": true, "kinetic_energy": "F 78%, Zr 22%", "motion": "stretches Zr–F antisymmetrically"}, {"frequency_cm-1": 466, "symmetry": "Ag", "relative_intensity": null, "raman_active": true, "kinetic_energy": "F 84%, Zr 16%", "motion": "stretches Zr–F"}, {"frequency_cm-1": 470, "symmetry": "Au (∥ b)", "relative_intensity": 88, "raman_active": false, "kinetic_energy": "F 76%, Zr 23%", "motion": "stretches Zr–F antisymmetrically"}, {"frequency_cm-1": 473, "symmetry": "Ag", "relative_intensity": null, "raman_active": true, "kinetic_energy": "F 81%, Zr 19%", "motion": "stretches Zr–F antisymmetrically"}, {"frequency_cm-1": 474, "symmetry": "Bg", "relative_intensity": null, "raman_active": true, "kinetic_energy": "F 77%, Zr 22%", "motion": "stretches Zr–F"}, {"frequency_cm-1": 477, "symmetry": "Bu (⊥ b)", "relative_intensity": 100, "raman_active": false, "kinetic_energy": "F 75%, Zr 25%", "motion": "stretches Zr–F antisymmetrically"}, {"frequency_cm-1": 480, "symmetry": "Bg", "relative_intensity": null, "raman_active": true, "kinetic_energy": "F 83%, Zr 17%", "motion": "stretches Zr–F"}, {"frequency_cm-1": 493, "symmetry": "Au (∥ b)", "relative_intensity": 5, "raman_active": false, "kinetic_energy": "F 72%, Zr 27%", "motion": "stretches Zr–F antisymmetrically"}, {"frequency_cm-1": 503, "symmetry": "Bg", "relative_intensity": null, "raman_active": true, "kinetic_energy": "F 76%, Zr 23%", "motion": "stretches Zr–F antisymmetrically"}, {"frequency_cm-1": 548, "symmetry": "Bu (⊥ b)", "relative_intensity": 0, "raman_active": false, "kinetic_energy": "F 67%, Zr 32%", "motion": "stretches Zr–F antisymmetrically"}, {"frequency_cm-1": 549, "symmetry": "Au (∥ b)", "relative_intensity": 0, "raman_active": false, "kinetic_energy": "F 99%", "motion": "stretches Zr–F"}, {"frequency_cm-1": 553, "symmetry": "Bu (⊥ b)", "relative_intensity": 6, "raman_active": false, "kinetic_energy": "F 98%", "motion": "stretches Zr–F"}, {"frequency_cm-1": 556, "symmetry": "Ag", "relative_intensity": null, "raman_active": true, "kinetic_energy": "F 91%", "motion": "stretches Zr–F"}, {"frequency_cm-1": 567, "symmetry": "Bg", "relative_intensity": null, "raman_active": true, "kinetic_energy": "F 88%", "motion": "stretches Zr–F"}]}, "ground_state": {"method": "r²SCAN", "program": "dft", "energy_above_hull_meV_per_atom": 0, "magnetic_order": "none"}, "notes_on_the_results": {"notes": ["The second strongest line, at 470 cm⁻¹, is 88% as strong as the strongest, so a small error could make them change places.", "The Born charges, as means over directions and each element's atoms, are 2.74 for Ba, 4.53 for Zr and −1.21 for F. A line's dipole needn't follow from the mean Born charges, since their principal values run from −1.93 to −0.70 for F."]}, "run_times": {"this_property": ["r²SCAN DFPT Γ-point phonons, permittivity and Born charges with their ground state (32 atoms, 24 k-points, further k-points of its own for the field's response): 93 s on 16 vCPUs (AMD EPYC)."]}}